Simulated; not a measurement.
{"series": "Defects between the atoms in 4H-SiC, at a charge of −1, as scatterers of heat", "what_changes": "the guest", "about": "These values are gathered from the members' own records, and the series may have further members that aren't given here. A pair of members is compared in the methods that have both. The methods disagree on it if two put it in opposite orders, each by more than any stated margin, and it's otherwise too close to tell if one is within that margin. Signs are counted likewise. A percentage is null where the mean size is within the margin. Agreement between methods doesn't show that they're right.", "quantities": [{"quantity": "the thermal resistivity that 1e20 defects per cm³ add at 300 K, in m K/kW", "methods_and_checks": ["Each value is from VASP's force constants in that method, our T-matrix for one defect, and phono3py's Boltzmann equation, with our own sum over the three lowest branches. HSE06 and PBEsol take part of their force constants from r²SCAN, so the three aren't independent. Scattering by free carriers is left out, and for dopants that give them the measured added resistivity is typically four times r²SCAN's. For other impurities r²SCAN's is typically off by a factor of 1.6, either way. Both missed our pass mark of 1.5. Defects nearly always lower the conductivity, so the tally of signs says little here."], "members": [{"member": "H", "r²SCAN": 1.47, "HSE06": 1.44, "PBEsol": 1.38}, {"member": "N", "r²SCAN": 3.19, "HSE06": 3.69, "PBEsol": 4.12}, {"member": "F", "r²SCAN": 1.13, "HSE06": 1.1, "PBEsol": 1.15}], "agreement": {"all methods": {"on_each_member's_sign": {"agree": 3, "disagree": 0}, "on_each_pair's_order": {"agree": 3, "disagree": 0}}, "HSE06 against r²SCAN": {"on_each_member's_sign": {"agree": 3, "disagree": 0}, "on_each_pair's_order": {"agree": 3, "disagree": 0}, "mean_difference": 0.147, "mean_absolute_difference_as_percent_of_the_mean_size": 9.7, "mean_absolute_difference_in_changes_between_members_as_percent_of_their_mean_size": 25.7}, "PBEsol against r²SCAN": {"on_each_member's_sign": {"agree": 3, "disagree": 0}, "on_each_pair's_order": {"agree": 3, "disagree": 0}, "mean_difference": 0.287, "mean_absolute_difference_as_percent_of_the_mean_size": 18.0, "mean_absolute_difference_in_changes_between_members_as_percent_of_their_mean_size": 49.5}}}, {"quantity": "the fall in the conductivity, as a mean over directions, at 300 K with 1e20 defects per cm³, in per cent", "methods_and_checks": ["Each value is from VASP's force constants in that method, our T-matrix for one defect, and phono3py's Boltzmann equation, with our own sum over the three lowest branches. HSE06 and PBEsol take part of their force constants from r²SCAN, so the three aren't independent. Scattering by free carriers is left out, and for dopants that give them the measured added resistivity is typically four times r²SCAN's. For other impurities r²SCAN's is typically off by a factor of 1.6, either way. Both missed our pass mark of 1.5. Defects nearly always lower the conductivity, so the tally of signs says little here."], "members": [{"member": "H", "r²SCAN": 37.7, "HSE06": 39.5, "PBEsol": 36.4}, {"member": "N", "r²SCAN": 56.8, "HSE06": 62.6, "PBEsol": 63.1}, {"member": "F", "r²SCAN": 31.7, "HSE06": 33.2, "PBEsol": 32.3}], "agreement": {"margin": 1.0, "all methods": {"on_each_member's_sign": {"agree": 3, "disagree": 0}, "on_each_pair's_order": {"agree": 3, "disagree": 0}}, "HSE06 against r²SCAN": {"on_each_member's_sign": {"agree": 3, "disagree": 0}, "on_each_pair's_order": {"agree": 3, "disagree": 0}, "mean_difference": 3.03, "mean_absolute_difference_as_percent_of_the_mean_size": 7.2, "mean_absolute_difference_in_changes_between_members_as_percent_of_their_mean_size": 17.1}, "PBEsol against r²SCAN": {"on_each_member's_sign": {"agree": 3, "disagree": 0}, "on_each_pair's_order": {"agree": 3, "disagree": 0}, "mean_difference": 1.87, "mean_absolute_difference_as_percent_of_the_mean_size": 6.5, "mean_absolute_difference_in_changes_between_members_as_percent_of_their_mean_size": 30.3}}}]}